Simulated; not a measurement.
{"formula": "CsOH", "space_group": "Pnma", "property": "lattice thermal conductivity", "of": {"temperature_K": 300}, "method": {"name": "the phonons' Boltzmann equation with three-phonon, four-phonon and isotope scattering, and wave-like tunnelling between branches, on forces from r²SCAN", "program": "The DFT code, phono3py 4.13 and FourPhonon 1.3, with our own scripts for the force constants", "known_error": "In our tests near 300 K, some in PBEsol, crystals that were too anharmonic for this method or had imaginary modes came out at 0.3 to 4 times the measured value."}, "notes": ["The crystal is taken as perfectly ordered, and any mixing of its elements on one kind of site, as in a solid solution, would usually lower the conductivity, and greatly if their masses differ widely.", "Wavevectors q are in the reciprocal axes of the conventional cell.", "The remaining notes are on the crystal's structure and ground state.", "The gap in r²SCAN is typically 20 to 30% too narrow, by our tests."], "caution": "Some of these results are doubtful; see the notes after them.", "values": {"conductivity_W_per_m_K": null}, "structure": {"cell": {"a": 4.502, "b": 4.332, "c": 11.414}, "sites": [["Cs", "4c", 0.2466, 0.25, 0.1117], ["O", "4c", 0.222, 0.25, 0.844], ["H", "4c", 0.377, 0.25, 0.7849]], "relaxed_in": "r²SCAN", "starting_structure": "a calculated one from the Materials Cloud three-dimensional crystals database, as copied in the data set Massive Atomic Diversity"}, "ground_state": {"method": "r²SCAN", "program": "dft", "energy_above_hull_meV_per_atom": 0, "magnetic_order": "none"}, "notes_on_the_results": {"notes": ["The conductivity isn't settled, since in displacements as large as thermal motion's at 300 K the cubic forces are 31.0% of the harmonic ones, and we trust force constants of the lattice at rest only up to 30%. The fitted force constants give no imaginary phonon.", "Its phonons' widths are on average 32.7% of their frequencies, counting none as over 100%, where we trust this perturbation theory only up to 8%. Without four-phonon scattering, whose calculated rates are unsure once they are so high, the mean width would be 8.2%. The solution itself came to 1.41 W/(m K), as a mean over directions. That and the figures below may be far off, and count as no values. In our tests, crystals that were too anharmonic mostly came out at 0.4 to 0.9 times their measured conductivities, but CuI at 4 times. The force constants were fitted to the forces in 118 randomly displaced supercells, with Born charges found by perturbation theory with r²SCAN.", "By direction, the solution came to 1.86 W/(m K) along a, 0.60 along b and 1.78 along c.", "The heat capacity is 1.62 MJ/(m³ K). In displacements as large as classical thermal motion's, the cubic forces are 31% of the harmonic ones. The strongest bonds set that figure, which says little of a loosely held atom. Over all the modes, most of which carry little heat, the phonons' widths are on average 32.7% of their frequencies, and would be 8.2% without four-phonon scattering. Four-phonon collisions make 43% of the scattering of those that carry the heat.", "Half of the heat is carried by phonons below 31 cm⁻¹, and nine tenths below 141, in a spectrum that reaches 3628 and whose widest gap runs from 905 to 3593. Half is carried by free paths of over 5.1 nm, in modes that hold 1.3% of the heat capacity. Half is carried by phonons that are faster than 1.5 km/s, and half by those that live longer than 3.0 ps. These medians follow whichever modes still carry the heat, so more scattering can raise them. Those figures are of the mean over directions. In the worst one, half of the heat is carried by modes that hold 0.90% of the heat capacity, and the carriers' velocities have a median component that way of 1.2 km/s, and their lifetimes a median of 2.8 ps. In the best, those are 0.79%, 1.4 km/s and 2.8 ps.", "By frequency, in steps of 25 cm⁻¹ from zero, the shares of the heat are 39, 35, 12, 1, 1, 2, 2, 2 and 5%, with 2% above 225. By branch, counted from the lowest at each wavevector, the first 6 carry 22, 22, 20, 4, 7 and 2%, and the other 30 together 23%.", "These are the 8 modes with the largest shares of the heat on this mesh of 715 wavevectors, each with its number of equivalent wavevectors, its frequency, speed and lifetime, and their joint share: branch 3 at q = (0, 1/13, 0), ×2, 18 cm⁻¹, 3.0 km/s, 15 ps, 2.9%; branch 3 at q = (1/11, 0, 1/5), ×4, 26 cm⁻¹, 2.8 km/s, 8.3 ps, 2.7%; branch 2 at q = (0, 0, 1/5), ×2, 11 cm⁻¹, 1.8 km/s, 36 ps, 2.5%; branch 3 at q = (1/11, 0, 0), ×2, 17 cm⁻¹, 2.5 km/s, 15 ps, 2.4%; branch 1 at q = (1/11, 1/13, 0), ×4, 12 cm⁻¹, 1.3 km/s, 26 ps, 1.9%; branch 3 at q = (0, 0, 1/5), ×2, 16 cm⁻¹, 2.7 km/s, 12 ps, 1.9%; branch 1 at q = (0, 1/13, 1/5), ×4, 14 cm⁻¹, 1.7 km/s, 16 ps, 1.8%; branch 2 at q = (1/11, 1/13, 1/5), ×8, 19 cm⁻¹, 1.7 km/s, 8.9 ps, 1.8%. The modes nearest Γ also stand for the longer waves that the mesh misses, so their shares, and those of the lowest frequencies, depend on the mesh. The four-phonon rates are sampled at random, so the lifetime and share of a mode that is scattered mostly that way can be far off.", "It would be 30% higher without four-phonon scattering, the same with one isotope of each element, and the same by relaxation times, which treat every collision as resisting the flow. Tunnelling between modes gives 70% of it, or 0.99 W/(m K), which is left out of the shares of the heat above. Our own correction for the longest sound waves, which phono3py's mesh samples poorly, gives 4% of the conductivity. In grains of 100 nm, whose walls scatter every phonon, it is 1.37 W/(m K), or 97% as much. That includes 1.00 W/(m K) of tunnelling, which was calculated again with the walls' scattering added to the modes' widths. Of the heat in those grains, tunnelling aside, half is carried below 34 cm⁻¹ and nine tenths below 152, and the lowest three branches carry 60%. With tunnelling, the conductivity within such a grain is 1.82 W/(m K) along a, 0.56 along b and 1.73 along c. Tunnelling isn't calculated again for the mean values without four-phonon scattering and with one isotope of each element, but is held at 0.99 W/(m K).", "By the fitted force constants, the lowest optical mode at Γ is 35 cm⁻¹, moving the atoms mostly along b, with 86% of its kinetic energy on Cs and 14% on O; and the lowest mode of the waves that double the cell, at q = (0, 0, 1/2), is 19 cm⁻¹, moving the atoms mostly along b, with 88% of its kinetic energy on Cs and 12% on O. Under 40 cm⁻¹ the fit can be off by tens of cm⁻¹, and can hide a weak instability. A mode can be low because its atoms are heavy, so these shares needn't show which atom is held most loosely.", "At 300 K its phonons are strongly damped. Heat then also shifts their frequencies, which is left out, and can change the value by a third or more. The widths and the four-phonon share may be too high, and the conductivity too low, since the crystal has stiff bonds, with phonons up to 3628 cm⁻¹, and where such bonds swing, as in a molecular ion, this method can overstate four-phonon scattering. Hydrogen's zero-point motion is large, and its effect on the force constants is left out. In our test, r²SCAN gave LiH 1.5 times its measured conductivity, and NaH 3 times a pressed pellet's.", "A separate calculation of its harmonic spectrum, by frozen waves, found no imaginary mode at its own wavevectors."]}, "run_times": {"this_property": ["Drawing of randomly displaced supercells: 2 s on 4 vCPUs (AMD EPYC).", "r²SCAN single point, 40 runs: from 5 s (60 atoms, 4 k-points) to 11 s (60 atoms, 2×2×2 k-mesh) on 16 vCPUs (AMD EPYC), summing to 4.9 min.", "r²SCAN single point, 82 runs: from 8 s (36 atoms, 4 k-points) to 16 s (48 atoms, 6 k-points) on 4 vCPUs (AMD EPYC), summing to 17 min.", "r²SCAN DFPT permittivity and Born charges with their ground state (12 atoms, 48 k-points, further k-points of its own for the field's response): 9 s on 16 vCPUs (AMD EPYC).", "phono3py and FourPhonon, phonon Boltzmann transport with three-phonon scattering and randomly sampled four-phonon processes, after a fit of force constants to given forces (12 atoms, 715 three-phonon q-points): 3.1 min on 16 vCPUs (AMD EPYC).", "Together these used 3.3 vCPU-hours."]}}